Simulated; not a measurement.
{"formula": "Co2Pt2O7", "space_group": "Fd-3m", "property": "orbital make-up of the electronic states", "method": {"name": "r²SCAN+U (U = 2.3 eV on Co), with Löwdin's projections of the states", "program": "our DFT code", "known_error": "In our tests on eleven compounds of Cr to Ni, VASP's U, which acts on other orbitals than our DFT code's, gave the d states 1 to 9 points more of the valence edge, in one made the lowest empty state another band's, and moved the d states' centre up by up to 0.4 eV and the anion's p down by up to 0.6 in the five where those were compared, while another choice of orbitals often changes a share by 10 to 60% of itself."}, "notes": ["Our DFT code projects the states on free atoms' orbitals, made orthogonal by Löwdin's method, and our own script averages over energy, so counts and shares are approximate.", "A shell's centre is the mean energy of the middle 80% of its filled states, over all its element's atoms, and its marks are the means around their 10% and 90% points. Its count includes its share of the bonds, so a formally empty shell has one too.", "What a shell has below the lowest energy that is counted, as in the 2s bands of N, O and F, is left out, so its count can be short.", "Energies are from the Fermi level, and states are counted down to −12 eV. A shell may have gaps between its marks, so its centre is a mean and needn't be a level. Weight in a distant band can pull a mark far out, and the centre too.", "The U lowers the filled states of the shell that it acts on and raises the empty ones, so these figures depend on its size.", "Densities of states are of both spins, and are converged to about 5%, except beside narrow peaks and in dips. Those at the Fermi level are averaged over about 0.1 eV, so beside a steep edge they take in its tail.", "The rest of the states lies in shells that aren't named, such as most elements' outer s, or in no orbital, as between the atoms. Most metals' empty p shells aren't projected on, so their neighbours' counts and shares take in part of that weight.", "These states are calculated without spin–orbit coupling, which would split Pt 5d.", "The remaining notes are on the crystal's structure and ground state.", "r²SCAN+U can choose the wrong magnetic order, or give one to a crystal that really has none."], "caution": "The crystal's structure or ground state is in some doubt; see the notes after the results.", "structure": {"origin_choice": 2, "cell": {"a": 9.71}, "sites": [["Co", "16c", 0, 0, 0], ["Pt", "16d", 0.5, 0.5, 0.5], ["O", "8a", 0.125, 0.125, 0.125], ["O", "48f", 0.4022, 0.125, 0.125]], "relaxed_in": "r²SCAN+U (U = 2.3 eV on Co)", "starting_structure": "a calculated one from the Alexandria database"}, "values": {"filled_shells": {"Co 3d": {"electrons_per_atom": 7.1, "centre_eV": -3.03, "lower_mark_eV": -5.3, "upper_mark_eV": -1.1}, "Pt 5d": {"electrons_per_atom": 7.4, "centre_eV": -4.06, "lower_mark_eV": -7.6, "upper_mark_eV": -0.8}, "O 2p": {"electrons_per_atom": 4.9, "centre_eV": -3.65, "lower_mark_eV": -7.2, "upper_mark_eV": -0.8}}, "states_at_the_fermi_level_per_eV_per_atom": 0.35, "mean_states_per_eV_per_atom_in_ranges_from_the_fermi_level": {"−1.5 to 0 eV": 0.89, "−0.3 to 0 eV": 0.31, "0 to 0.3 eV": 0.24, "0 to 1.5 eV": 0.12}, "shares_at_the_fermi_level_percent": {"O 2p": 63, "Pt 5d": 28, "Co 3d": 6, "the rest": 2}, "states_at_the_fermi_level_per_eV_per_atom_of_its_element": {"Co 3d": 0.12, "Pt 5d": 0.55, "O 2p": 0.35}}, "ground_state": {"method": "r²SCAN+U", "program": "our DFT code", "energy_above_hull_meV_per_atom": 97, "magnetic_order": "ferromagnetic"}, "notes_on_the_results": {"notes": ["Within 1.5 eV of the Fermi level the density of states, per eV and atom and averaged over about 0.1 eV, is highest (1.50) at −1.40 eV. It stays above half of that from −1.83 to −0.43 eV, which reaches beyond those 1.5 eV. Within 1.5 eV of the Fermi level it is lowest (0.000) at the upper end of that range.", "The remaining notes are on the crystal's structure and ground state.", "The Co ions lie on a symmetry axis and, by a rough count from the net moment, may have their d level partly filled, and no run started from a Jahn–Teller distortion that alternates from ion to ion. So r²SCAN+U could have missed a gap that needs such a distortion, or an order of the orbitals or charges.", "The electrons with a U may settle in several states, and this is the lowest that a search found in this cell.", "The crystal comes out as a metal with its U, which suits insulators: a U favours moments, and an order of charges or orbitals that would open a gap can be missed."]}, "run_times": {"this_property": ["Our DFT code, r²SCAN+U single point with density of states (22 atoms, 7×7×7 k-mesh, 12×12×12 k-mesh for the density of states, spin-polarised): 47 s on 16 vCPUs (AMD EPYC)."]}}